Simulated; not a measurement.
{"formula": "K2TaI2Br4", "space_group": "P-1", "property": "refractive index and optical absorption", "method": {"name": "r²SCAN+rVV10 by independent particles, moved to HSE06's gap, without excitons, local fields, phonons or spin–orbit coupling", "program": "dft", "known_error": "We have no test on magnets, and in our tests on 54 other crystals with direct gaps over 1.2 eV, it missed the refractive index measured below the gap by 3% on average."}, "notes": ["Spin–orbit coupling, which is left out, may change the gap and this spectrum.", "The onsets share the error of HSE06's gap. In our one test on a magnet of a 4d or 5d metal HSE06's gap was about 2 eV wider than the measured one, and in 44 magnetic insulators of 3d metals it missed by 0.7 eV on average.", "The remaining notes are on the crystal's structure and ground state.", "Without a U, the gap in r²SCAN+rVV10 of a compound with moments on an open d shell can be several times too narrow.", "The magnetic orders were compared without spin–orbit coupling, which is strong on Ta, and can change which is lowest.", "r²SCAN+rVV10 can choose the wrong magnetic order, or give one to a crystal that really has none."], "caution": "Some of these results are doubtful; see the notes after them.", "structure": {"cell": {"a": 7.394, "b": 7.4, "c": 7.544, "alpha": 117.59, "beta": 117.07, "gamma": 93.32}, "sites": [["K", "2i", 0.2538, 0.7029, 0.496], ["Ta", "1a", 0, 0, 0], ["I", "2i", 0.2349, 0.1773, 0.4929], ["Br", "2i", 0.2079, 0.7311, 0.9441], ["Br", "2i", 0.2866, 0.2719, 0.0644]], "relaxed_in": "r²SCAN+rVV10", "starting_structure": "a calculated one from the Alexandria database"}, "values": {"refractive_index_at_long_wavelengths": 2.06, "electronic_permittivity": 4.25, "refractive_index_at_589_nm": 2.06, "refractive_index_at_589_nm_by_polarisation": {"at 43° from a": 1.98, "at 56° from b": 2.04, "at 6° from c": 2.14}, "birefringence_at_long_wavelengths": 0.125, "birefringence_at_589_nm": 0.162, "abbe_number": null, "onset_of_direct_absorption_at_1_per_μm_eV": 1.34, "onset_above_band_gap_eV": 0.12, "onset_of_direct_absorption_at_10_per_μm_eV": 3.18, "direct_absorption_at_589_nm_per_μm": 0.19, "efficiency_of_an_ideal_solar_cell_0.5_μm_thick_by_direct_absorption_percent": 16.9}, "ground_state": {"method": "r²SCAN+rVV10", "program": "dft", "energy_above_hull_meV_per_atom": 24, "magnetic_order": "antiferromagnetic", "kind_of_order_is_decided_in_this_method": false}, "notes_on_the_results": {"notes": ["Every transition is moved up by 0.79 eV, which makes the least direct gap 1.34 eV, as in HSE06. The band gap in HSE06 is 1.22 eV, and without phonons nothing is absorbed between the two.", "The transition across r²SCAN+rVV10's least direct gap is forbidden or nearly so: its Kane energy 2|p|²/m is under 0.01 eV. The first transition at that point whose mean Kane energy is 1 eV or more lies 1.91 eV higher.", "Some polarisation reaches 1 per μm at 1.34 eV, and each has done so by 1.82 eV. But they don't all reach it at once until 3.25 eV.", "Up to 8 eV, the mean ε₂, smoothed by 0.1 eV, has peaks of 1.4 at 1.4 eV, 0.33 at 2.6 eV, 2.9 at 4.6 eV and 3.4 at 5.9 eV.", "Light of 589 nm lies above the direct gap, so the index there is the real part of a complex one, which we haven't tested and which can change fast with the wavelength. The mean index rises by 0.2788 from 656 to 486 nm, for an Abbe number of 3.8, which doesn't count, since the crystal absorbs at or near those wavelengths.", "Sunlight (AM1.5G) offers 38.8 mA/cm² above the band gap of 1.22 eV, of which a film 500 nm thick on a mirror, with no reflection at its front, absorbs 20.1 by direct transitions. With only the radiative loss of a perfect absorber with that gap, a film's efficiency would be 16.9%. That is as uncertain as the absorption near the edge.", "The shift exceeds the gap that it corrects, so the strength of the absorption near the edge is uncertain. Where that absorption is strong, the index is uncertain too, even at long wavelengths. In a magnet one shift for all transitions is crude, and those within an ion's own shell, which colour many such crystals, are missing. If p, d or f levels of I form a band edge, spin–orbit coupling mixes them, which can brighten a weak or forbidden transition, though not one that parity forbids, and can shrink the spread between polarisations.", "The remaining notes are on the crystal's structure and ground state.", "The crystal's relaxation began in space group C2/m with 9 atoms in the primitive cell, and didn't keep that symmetry."]}, "run_times": {"this_property": ["HSE06 single point with band energies (18 atoms, 18 k-points, bands at 8 k-points, spin-polarised): 62 s on 32 vCPUs (Intel Xeon).", "r²SCAN+rVV10 single point with independent-particle optics (18 atoms, 168 k-points, 208 bands, k·p interpolation between the k-points, spin-polarised): 5.6 min on 16 vCPUs (Intel Xeon).", "r²SCAN+rVV10 single point with independent-particle optics (18 atoms, 168 k-points, 1 k-point for the optics, 40 empty bands, spin-polarised): 3.0 min on 16 vCPUs (Intel Xeon).", "Together these used 2.8 vCPU-hours."]}}